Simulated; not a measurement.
{"formula": "Nb2CS", "space_group": "P6_3/mmc", "property": "phonon spectrum", "method": {"name": "harmonic phonons by finite displacements in r²SCAN", "program": "The DFT code for the forces and phonopy 4.13 for the interpolation, with our own scripts for the force constants and sums", "known_error": "In our tests on crystals that r²SCAN makes metals without moments, the entropy at 298 K was typically 2% from the measured one and at worst 13% too low (13 crystals), the highest optical frequency at Γ, without any longitudinal shift, typically 4% and at worst 14% (14), and the zone's boundary wasn't tested."}, "notes": ["The force constants are from frozen waves at 8 distinct wavevectors, on a superlattice that is at least 13 Å across.", "The electrons are smeared by 0.15 eV, which weakens any anomaly that comes from the Fermi surface.", "The sums over the modes are given whether or not the crystal survives to each temperature, and leave out anharmonicity, thermal expansion and the electrons' part.", "The k-points can move a metal's low modes far: in our tests a denser mesh raised one by half in one metal, and made a large imaginary one real in another.", "An instability that the Fermi surface causes between the calculated wavevectors could be missed, as could a weak one to a uniform strain.", "The Debye temperature is that of a Debye spectrum with the same mean frequency, and can lie far from the usual one, which rests on the sound waves.", "The dispersion's lines are in the reciprocal axes of the conventional cell, and run from Γ up to the wave that doubles the primitive cell. A point with * is interpolated, which is least sure for the lowest branches, and can make a real mode imaginary."], "values": {"has_imaginary_modes": false, "highest_frequency_cm-1": 646, "optical_frequencies_at_gamma_cm-1": [89, 89, 135, 165, 165, 192, 192, 230, 251, 264, 264, 267, 267, 270, 326, 481, 508, 643, 643, 643, 643], "frequencies_at_zone_boundary_cm-1": {"A": [57, 57, 57, 57, 89, 89, 182, 182, 182, 182, 251, 251, 266, 266, 266, 266, 293, 293, 492, 492, 642, 642, 642, 642], "M": [92, 124, 129, 139, 144, 148, 159, 172, 187, 197, 207, 225, 263, 263, 275, 304, 333, 340, 492, 510, 618, 619, 630, 642], "L": [108, 108, 134, 134, 144, 144, 165, 165, 192, 192, 216, 216, 269, 269, 284, 284, 336, 336, 500, 500, 619, 619, 636, 636]}, "dispersion_cm-1": {"(ζ, 0, 0)": {"ζ = 0": [0, 0, 0, 89, 89, 135, 165, 165, 192, 192, 230, 251, 264, 264, 267, 267, 270, 326, 481, 508, 643, 643, 643, 643], "ζ = 1/8*": [52, 60, 85, 88, 100, 122, 165, 167, 180, 186, 234, 242, 261, 262, 270, 273, 291, 313, 484, 505, 636, 637, 639, 645], "ζ = 1/4": [95, 98, 114, 117, 119, 128, 155, 156, 166, 175, 232, 240, 260, 273, 282, 291, 298, 310, 494, 497, 623, 627, 633, 646], "ζ = 3/8*": [104, 119, 121, 128, 146, 152, 155, 161, 164, 170, 230, 232, 262, 273, 275, 297, 323, 330, 492, 505, 618, 621, 630, 644], "ζ = 1/2": [92, 124, 129, 139, 144, 148, 159, 172, 187, 197, 207, 225, 263, 263, 275, 304, 333, 340, 492, 510, 618, 619, 630, 642]}, "(ζ, ζ, 0)": {"ζ = 0": [0, 0, 0, 89, 89, 135, 165, 165, 192, 192, 230, 251, 264, 264, 267, 267, 270, 326, 481, 508, 643, 643, 643, 643], "ζ = 1/6*": [101, 111, 116, 119, 122, 135, 152, 156, 166, 168, 228, 239, 270, 274, 285, 287, 305, 313, 495, 498, 620, 624, 637, 639], "ζ = 1/4": [93, 98, 124, 124, 131, 141, 166, 171, 174, 184, 223, 224, 279, 287, 288, 288, 322, 324, 495, 506, 617, 622, 628, 637], "ζ = 1/3*": [93, 93, 105, 105, 131, 145, 178, 178, 186, 186, 220, 222, 281, 281, 308, 311, 314, 314, 490, 514, 621, 621, 628, 628], "ζ = 1/2": [92, 124, 129, 139, 144, 148, 159, 172, 187, 197, 207, 225, 263, 263, 275, 304, 333, 340, 492, 510, 618, 619, 630, 642]}, "(0, 0, ζ)": {"ζ = 0": [0, 0, 0, 89, 89, 135, 165, 165, 192, 192, 230, 251, 264, 264, 267, 267, 270, 326, 481, 508, 643, 643, 643, 643], "ζ = 1/8*": [15, 15, 25, 86, 86, 131, 166, 166, 191, 191, 232, 253, 264, 264, 267, 267, 270, 323, 482, 506, 643, 643, 643, 643], "ζ = 1/4*": [30, 30, 48, 79, 79, 121, 171, 171, 189, 189, 238, 255, 265, 265, 267, 267, 273, 316, 484, 503, 643, 643, 643, 643], "ζ = 3/8*": [44, 44, 69, 69, 70, 106, 177, 177, 186, 186, 245, 255, 265, 265, 266, 266, 281, 305, 488, 498, 642, 642, 642, 642], "ζ = 1/2": [57, 57, 57, 57, 89, 89, 182, 182, 182, 182, 251, 251, 266, 266, 266, 266, 293, 293, 492, 492, 642, 642, 642, 642]}}, "density_of_states": {"bin_width_cm-1": 40, "percent_of_modes": [0, 1, 12, 15, 14, 8, 9, 12, 4, 0, 0, 0, 8, 0, 0, 15, 2]}, "mean_frequency_cm-1": 296, "mean_frequency_by_element_cm-1": {"Nb": 173, "C": 554, "S": 283}, "debye_temperature_of_the_mean_frequency_K": 567, "widest_gap_cm-1": 141, "branch_groups": [{"branches": 10, "range_cm-1": [0, 197], "kinetic_energy_percent": {"Nb": 93}}, {"branches": 8, "range_cm-1": [207, 340], "kinetic_energy_percent": {"S": 70, "Nb": 30}}, {"branches": 2, "range_cm-1": [481, 514], "kinetic_energy_percent": {"C": 92}}, {"branches": 4, "range_cm-1": [616, 646], "kinetic_energy_percent": {"C": 93}}], "zero_point_energy_meV_per_atom": 55.0, "vibrational_free_energy_meV_per_atom": {"50 K": 55, "100 K": 53, "200 K": 41, "298 K": 21, "600 K": -78, "1000 K": -267}, "vibrational_entropy_J_per_K_mol_atoms": {"50 K": 1.4, "100 K": 6.1, "200 K": 15.7, "298 K": 23.3, "600 K": 38.9, "1000 K": 51.2}, "isochoric_heat_capacity_J_per_K_mol_atoms": {"50 K": 3.7, "100 K": 10.3, "200 K": 17.3, "298 K": 20.5, "600 K": 23.6, "1000 K": 24.4}, "isochoric_specific_heat_at_298_K_J_per_g_K": 0.357, "mean_on_site_force_constant_N_per_m": {"Nb": 210, "C": 229, "S": 156}, "rms_displacement_along_one_axis_at_298_K_Å": {"Nb": 0.066, "C": 0.077, "S": 0.064}, "rms_displacement_along_one_axis_at_0_K_Å": {"Nb": 0.035, "C": 0.055, "S": 0.044}, "rms_displacement_by_axis_at_298_K_Å": {"Nb": {"c": 0.059, "perpendicular to c": 0.069}, "C": {"c": 0.082, "perpendicular to c": 0.074}, "S": {"c": 0.064, "perpendicular to c": 0.064}}}, "structure": {"cell": {"a": 3.325, "c": 11.542}, "sites": [["Nb", "4f", "1/3", "2/3", 0.5941], ["C", "2a", 0, 0, 0], ["S", "2c", "1/3", "2/3", 0.25]], "relaxed_in": "r²SCAN", "starting_structure": "a calculated one from the Materials Project"}, "ground_state": {"method": "r²SCAN", "program": "dft", "energy_above_hull_meV_per_atom": 18, "magnetic_order": "none"}, "notes_on_the_results": {"notes": ["The zone's boundary is listed only where a wave doubles the cell. The softest mode there has 85% of its kinetic energy on Nb, and moves the atoms mostly perpendicular to c."]}, "run_times": {"this_property": ["r²SCAN single point, 4 runs: from 11 s (8 atoms, 1,536 k-points) to 6.4 min (16 atoms, 768 k-points) on 4 vCPUs (Intel Xeon), summing to 18 min.", "r²SCAN single point, 28 runs: from 26 s (8 atoms, 1,536 k-points) to 3.7 min (32 atoms, 384 k-points) on 16 vCPUs, summing to 48 min.", "r²SCAN single point (16 atoms, 768 k-points): 5 s on one H100 GPU.", "phonopy, phonon spectrum and thermal properties from given force constants (8 atoms): 2 s on 4 vCPUs (AMD EPYC).", "phonopy, phonon density of states from given force constants (8 atoms): 2 s on 4 vCPUs (AMD EPYC).", "phonopy, phonon dispersion from given force constants (8 atoms): 2 s on 4 vCPUs (AMD EPYC).", "Together these used 14 vCPU-hours and 5 s of an H100."]}}